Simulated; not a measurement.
{"formula": "CeNiV2O8", "space_group": "P-3m1", "property": "refractive index and optical absorption", "method": {"name": "r²SCAN+U by independent particles, moved to HSE06's gap, without excitons, local fields, phonons or spin–orbit coupling", "program": "dft", "known_error": "We have no test on magnets, and in our tests on 54 other crystals with direct gaps over 1.2 eV, it missed the refractive index measured below the gap by 3% on average."}, "notes": ["In a magnet one shift for all transitions is crude, and those within an ion's own shell, which colour many such crystals, are missing. r²SCAN+U misplaces the f levels of Ce, so the transitions from or to them are unreliable.", "The onsets share the error of HSE06's gap. In our tests on 44 magnetic insulators of 3d metals, HSE06 missed the measured gap, mostly an edge of absorption, by 0.7 eV on average, and was usually too wide.", "The remaining notes are on the crystal's structure and ground state.", "In our tests on oxides of divalent Mn or Ni, the gap in r²SCAN with a U was mostly too narrow, by up to 1.8 eV.", "r²SCAN+U can choose the wrong magnetic order, or give one to a crystal that really has none."], "caution": "The crystal's structure or ground state is in some doubt; see the notes after the results.", "values": {"refractive_index_at_long_wavelengths": 2.11, "electronic_permittivity": 4.46, "refractive_index_at_589_nm": 2.2, "refractive_index_at_589_nm_by_polarisation": {"across c": 2.15, "along c": 2.3}, "birefringence_at_long_wavelengths": 0.145, "birefringence_at_589_nm": 0.145, "abbe_number": 16, "onset_of_direct_absorption_at_1_per_μm_eV": 3.27, "onset_above_band_gap_eV": 0.19, "onset_of_direct_absorption_at_10_per_μm_eV": 3.7, "direct_absorption_at_589_nm_per_μm": 0, "efficiency_of_an_ideal_solar_cell_0.5_μm_thick_by_direct_absorption_percent": 2.3}, "structure": {"cell": {"a": 5.734, "c": 5.851}, "sites": [["Ce", "1a", 0, 0, 0], ["Ni", "1b", 0, 0, 0.5], ["V", "2d", "1/3", "2/3", 0.3545], ["O", "2d", "1/3", "2/3", 0.6259], ["O", "6i", 0.1624, 0.8376, 0.2678]], "relaxed_in": "r²SCAN+U (U = 1 eV on Ce, 2.4 eV on Ni and 1 eV on V)", "starting_structure": "a calculated one from the Alexandria database"}, "ground_state": {"method": "r²SCAN+U", "program": "dft", "energy_above_hull_meV_per_atom": 117, "magnetic_order": "ferromagnetic", "kind_of_order_is_decided_in_this_method": false}, "notes_on_the_results": {"notes": ["Every transition is moved up by 1.36 eV, which makes the least direct gap 3.08 eV, as in HSE06. That is also its band gap.", "The transition across r²SCAN+U's least direct gap, at A, is forbidden or nearly so: its Kane energy 2|p|²/m is under 0.01 eV. The first transition at that point whose mean Kane energy is 1 eV or more lies 1.78 eV higher.", "The polarisations' onsets lie close together: their spread, from where one reaches 1 per μm to where all do, is 0.06 eV.", "Up to 10 eV, the mean ε₂, smoothed by 0.1 eV, has 5 peaks, of which the lowest in energy and the most prominent are 2.7 at 4.1 eV, 6.3 at 6.2 eV, 5.7 at 7.7 eV and 5.0 at 9.0 eV.", "Sunlight (AM1.5G) offers 1.5 mA/cm² above the band gap of 3.08 eV, of which a film 500 nm thick on a mirror, with no reflection at its front, absorbs 0.9. With only the radiative loss of a perfect absorber with that gap, a film's efficiency would be 2.3%.", "The remaining notes are on the crystal's structure and ground state.", "The magnetic order is undecided, since the lowest states are too close to rank with confidence.", "The gap depends on the order: in r²SCAN+U and on the same k-points, another state, with opposed spins and no net moment, has a gap that is 0.06 eV wider."]}, "run_times": {"this_property": ["HSE06 single point with band energies (12 atoms, 4×4×4 k-mesh, bands at 2 k-points, spin-polarised): 71 s on 16 vCPUs (Intel Xeon).", "r²SCAN+U single point with independent-particle optics, 2 runs (12 atoms, 384 k-points, spin-polarised): 28 s (1 k-point for the optics, 45 empty bands) and 3.2 min (64 empty bands, k·p interpolation between the k-points) on 16 vCPUs (Intel Xeon).", "Together these used 78 vCPU-minutes."]}}